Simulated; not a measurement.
{"formula": "Pt5Se4", "space_group": "P2_1/c", "property": "phonon-limited electrical resistivity", "method": {"name": "Harmonic phonons and their coupling to the electrons by linear response in PBEsol, without spin–orbit coupling, and then the Boltzmann equation, whose result our own script scales to the converged plasma energy", "program": "dft", "known_error": "In our tests on 16 compounds, which were without spin–orbit coupling, it gave 0.45 to 1.6 times the measured resistivities, and typically 0.75 times."}, "notes": ["The mesh of phonons stands for a supercell 11 Å wide. The electrons' smearing of 0.4 eV, with which the phonons were calculated, can hide a weak charge-density wave. For the sums over the Fermi surface, the phonons and their coupling were interpolated onto a much denser mesh.", "The resistivity that is given without an axis is the inverse of the conductivity's mean over directions, the mean free path is a mean too, and the plasma energy a root mean square.", "Spin–orbit coupling is left out, which may matter with Pt.", "In our tests on 19 superconductors, which were without spin–orbit coupling, λ in PBEsol missed the value inferred from experiment by a factor of 1.4 on average.", "It's in PBEsol since the DFT code's linear response in r²SCAN, as we've set it up, could have outlasted the time that we give a run."], "values": {"resistivity_300K_microohm_cm": 22, "principal_resistivity_300K_microohm_cm": [18, 21, 33], "directions_of_principal_resistivity": ["at 2° to a", "along b", "at 10° to c"], "resistivity_rise_300K_percent_per_K": 0.36, "resistivity_77K_microohm_cm": 3.9, "resistivity_of_8nm_wire_along_best_of_three_axes_300K_microohm_cm": 49, "current_weighted_mean_free_path_300K_nm": 13, "drude_lifetime_300K_fs": 19, "electronic_thermal_conductivity_by_wiedemann_franz_300K_W_per_m_K": 33, "plasma_energy_eV": 3.4, "principal_plasma_energy_eV": [2.9, 3.5, 3.7], "directions_of_principal_plasma_energy": ["at 9° to c", "along b", "at 3° to a"], "root_mean_square_fermi_speed_1e6_m_per_s": 0.49, "states_of_both_spins_at_fermi_level_per_eV_per_atom": 0.33, "electron_phonon_coupling_lambda": 0.23, "transport_electron_phonon_coupling": 0.23, "phonon_energy_below_which_half_of_the_transport_coupling_lies_meV": 14, "phonon_energy_below_which_half_of_the_resistivity_at_77K_lies_meV": 11}, "structure": {"cell": {"a": 6.622, "b": 4.648, "c": 11.21, "beta": 101.6}, "sites": [["Pt", "2a", 0, 0, 0], ["Pt", "4e", 0.2232, 0.1616, 0.673], ["Pt", "4e", 0.3315, 0.6684, 0.0023], ["Se", "4e", 0.0887, 0.135, 0.3622], ["Se", "4e", 0.4861, 0.5399, 0.3559]], "relaxed_in": "r²SCAN", "starting_structure": "a measured one from the Crystallography Open Database"}, "ground_state": {"method": "r²SCAN", "program": "dft", "energy_above_hull_meV_per_atom": 0, "magnetic_order": "none"}, "notes_on_the_results": {"notes": ["The values aren't for the structure given, but for the one to which it relaxes again in PBEsol, where its volume is 2.2% smaller.", "In μΩ cm, the resistivity is 1207 times the transport coupling, λ_tr, over the square of the plasma energy in eV, times 0.97 for how fully 300 K excites the phonons, and times 0.95 for the rest: the current favours the states that scatter least, and the bands change within kT of the Fermi level. The rise with temperature and the value at 77 K are by Ziman's formula, which at 77 K lay 10 to 80% above the full Boltzmann equation in our tests.", "The wire is a square one along a, the best of three directions at right angles, whose walls scatter every electron diffusely. Wires in other directions may differ: in our two tests on cubic metals, they gave up to 7% more in NiAl, and about twice as much in ReO₃.", "The mean free path isn't scaled to the converged plasma energy, and its convergence with the mesh for the Fermi surface wasn't checked. With an eighth of the points on the mesh for the Fermi surface, the resistivity comes out 1% lower, and the wire's differs by 1%. The full mesh's density of states is within 3% of the converged one. The phonons' own mesh wasn't refined. At q = (0, 0, 0.5), q = (0, 0.5, 0.5), q = (0.5, 0, 0), q = (0.5, 0, −0.5), q = (0.5, 0.5, 0) and q = (0.5, 0.5, −0.5) in the reciprocal axes of the cell that is given, where a distortion would double the primitive cell, the phonons are merely interpolated, so an instability there could be missed."]}, "run_times": {"this_property": ["PBEsol single point (18 atoms, 32 k-points): 13 s on 4 vCPUs (AMD EPYC).", "PBEsol single point (18 atoms, 288 k-points): 18 s on 16 vCPUs (AMD EPYC).", "PBEsol relaxation (18 atoms, 120 k-points, 6 steps): 20 s on 16 vCPUs (AMD EPYC).", "PBEsol DFPT electron–phonon coupling with its ground state, Boltzmann resistivity and Eliashberg equations (18 atoms, 108 k-points, 4-point q-mesh, 2,048-point fine k- and q-mesh): 1.8 h on 60 vCPUs (Intel Xeon).", "Together these used 107 vCPU-hours."]}}